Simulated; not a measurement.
{"formula": "Na2Cr2AsSe6", "space_group": "C2/m", "property": "Bader charges", "method": {"name": "r²SCAN, with Bader's analysis of the density", "program": "our DFT code", "known_error": "In our tests on over 100 crystals, our DFT code's and VASP's mean charges of an element differed by 0.01 e in the median, and by about 0.3 e at most, in perchlorates, where our DFT code's match a calculation with all the electrons."}, "notes": ["A Bader charge is not an oxidation state: in a salt it's usually smaller, and in an alloy it also counts how the atoms share the space.", "Our own script averages the atoms' charges, and gives any maximum of the density on a bond between two like atoms of a non-metal or metalloid to those atoms.", "The remaining notes are on the crystal's structure and ground state.", "r²SCAN can choose the wrong magnetic order, or give one to a crystal that really has none."], "caution": "The crystal's structure or ground state is in some doubt; see the notes after the results.", "structure": {"cell": {"a": 6.439, "b": 11.205, "c": 7.258, "beta": 106.61}, "sites": [["Na", "4g", 0, 0.1628, 0], ["Cr", "4h", 0, 0.3325, 0.5], ["As", "2c", 0, 0, 0.5], ["Se", "4i", 0.2772, 0, 0.2989], ["Se", "8j", 0.2354, 0.1713, 0.7005]], "relaxed_in": "r²SCAN", "starting_structure": "a calculated one from the Alexandria database"}, "values": {"mean_charges_e": {"Na": 0.86, "Cr": 1.28, "As": 0.72, "Se": -0.83}, "mean_basin_volumes_Å3": {"Na": 9.9, "Cr": 10.6, "As": 15.8, "Se": 32.1}}, "ground_state": {"method": "r²SCAN", "program": "our DFT code", "energy_above_hull_meV_per_atom": 14, "magnetic_order": "ferromagnetic", "kind_of_order_is_decided_in_this_method": false}, "notes_on_the_results": {"notes": ["The remaining notes are on the crystal's structure and ground state.", "The magnetic order is undecided, since the lowest states are too close to rank with confidence.", "The gap depends on the order: in r²SCAN and on the same k-points, another state, with opposed spins and no net moment, has a gap that is 0.05 eV wider.", "Without a U, the gap in r²SCAN of a compound with moments on an open d shell can be several times too narrow."]}, "run_times": {"this_property": ["Our DFT code, r²SCAN single point with Bader charges (11 atoms, 160 k-points, spin-polarised): 33 s on 16 vCPUs (AMD EPYC)."]}}